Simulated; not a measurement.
{"formula": "Sr3Au3Al2", "space_group": "Cmcm", "property": "relaxed structure and formation energy", "method": {"name": "r²SCAN", "program": "our DFT code", "known_error": "On alloys and other crystals with few anions or none in our tests, it missed measured formation enthalpies by 0.05 eV per atom and volumes by 1.5% on average. Its competing phases and elements may have used any of our builds. Put on one zero, their energies agreed within 0.13 meV per atom in nine of ten, but about one magnetic run in fifty ended in another state."}, "notes": ["A learned potential took the relaxation's first steps, and DFT finished it. No distortion of lower symmetry was looked for, except any that an order of spins or orbitals brings, so the crystal may be unstable against one.", "The values with spin–orbit coupling rest on a further run, with no atom moved. All the others leave it out. In our tests on six compounds, our DFT code and VASP differed by 0.01 eV per atom on average in the coupling's effect on the formation energy.", "The hull is built from a list of measured and predicted phases of these elements, in the same method. Most of those were relaxed by a learned potential and then loosely by DFT, which in a few left the potential's cell as it was.", "In our tests the cohesive energies of 22 transition metals missed by 0.4 eV per atom on average, and a compound carries its elements' errors in proportion.", "The states at the Fermi level are averaged over about 0.1 eV.", "A label such as Sr1 counts that element's sites, in the structure's order.", "The formation energy is relative to fcc Sr (ferromagnetic in r²SCAN, unlike the real metal; the moments lower that metal by about 8 meV per Sr atom), fcc Au and fcc Al.", "Our list of phases has no other structure of this formula, so none was compared."], "structure": {"cell": {"a": 4.605, "b": 11.757, "c": 15.242}, "sites": [["Sr", "4c", 0, 0.1278, 0.25], ["Sr", "8f", 0, 0.4213, 0.107], ["Au", "4c", 0, 0.8127, 0.25], ["Au", "8f", 0, 0.1282, 0.0423], ["Al", "8f", 0, 0.2846, 0.5872]], "relaxed_in": "r²SCAN", "before_relaxation": {"source": "a calculated one from the Alexandria database", "space_group": "Cmcm", "cell": {"a": 4.509, "b": 12.125, "c": 15.374}, "sites": [["Sr", "4c", 0, 0.1342, 0.25], ["Sr", "8f", 0, 0.425, 0.1089], ["Au", "4c", 0, 0.818, 0.25], ["Au", "8f", 0, 0.1232, 0.042], ["Al", "8f", 0, 0.2813, 0.585]]}}, "values": {"formation_energy_eV_per_atom": -0.685, "energy_above_hull_meV_per_atom": 32, "cohesive_energy_eV_per_atom": 3.54, "band_gap_eV": 0.0, "states_at_fermi_level_per_eV_per_atom": 0.45, "unenhanced_sommerfeld_coefficient_mJ_per_K2_per_mol_of_atoms": 1.06, "density_g_per_cm3": 7.31, "volume_Å3_per_atom": 25.79, "magnetic_order": "none", "formation_energy_with_spin_orbit_eV_per_atom": -0.704, "band_gap_with_spin_orbit_eV": 0.0, "states_at_fermi_level_with_spin_orbit_per_eV_per_atom": 0.51, "dimensions_of_bonding": 3, "is_polar": false, "nearest_neighbours_Å": {"Au–Al": 2.61, "Sr–Au": 3.17}, "neighbours": {"Sr1": "5 Au (4 at 3.17 and 1 at 3.70 Å), 4 Al at 3.54 Å and 6 Sr (4 at 3.99 and 2 at 4.08 Å)", "Sr2": "7 Au at 3.29 to 3.58 Å, 4 Al (2 at 3.35, 1 at 3.37 and 1 at 3.47 Å) and 4 Sr (1 at 3.75, 2 at 3.99 and 1 at 4.08 Å)", "Au1": "2 Al at 2.73 Å (130° apart) and 7 Sr (2 at 3.17, 4 at 3.42 and 1 at 3.70 Å)", "Au2": "3 Al (2 at 2.61 and 1 at 2.70 Å), 6 Sr at 3.17 to 3.58 Å and 1 Au at 3.28 Å", "Al": "4 Au (2 at 2.61, 1 at 2.70 and 1 at 2.73 Å) and 6 Sr at 3.35 to 3.54 Å"}, "shortest_distances_of_other_pairs_Å": {"Al–Al": 3.61}, "lowest_mixture_of_other_formulas": [{"formula": "SrAuAl", "space_group": "P2_13", "share_of_atoms": 0.75, "formation_energy_eV_per_atom": -0.682, "structure_is_from": "Alexandria"}, {"formula": "SrAu", "space_group": "P2_1/m", "share_of_atoms": 0.25, "formation_energy_eV_per_atom": -0.822, "structure_is_from": "the Materials Project"}], "energy_above_that_mixture_meV_per_atom": 32}, "notes_on_the_results": {"notes": ["No lower state came from starting with parallel or opposed spins."]}, "run_times": {"relaxation_and_ground_state": ["The learned potential PET-MAD, first guess at the structure, which DFT may not use (16 atoms): 17 s on 4 vCPUs (AMD EPYC).", "Our DFT code, r²SCAN single point, 2 runs (16 atoms): 20 s (96 k-points, light settings) and 37 s (24 k-points, spin-polarised) on 4 vCPUs (AMD EPYC).", "Our DFT code, r²SCAN single point, 9 runs: from 16 s (16 atoms, 96 k-points, spin-polarised, light settings) to 55 s (32 atoms, 48 k-points, spin-polarised, light settings) on 16 vCPUs (AMD EPYC), summing to 3.8 min.", "Our DFT code, r²SCAN relaxation (16 atoms, 96 k-points, 6 steps): 23 s on 16 vCPUs (AMD EPYC).", "Our DFT code, r²SCAN single point with band energies (16 atoms, 120 k-points, bands at 112 k-points): 24 s on 16 vCPUs (AMD EPYC).", "Our DFT code, r²SCAN single point with density of states (16 atoms, 54 k-points, 432-point k-mesh for the density of states): 19 s on 16 vCPUs (AMD EPYC).", "Our DFT code, r²SCAN+SOC single point with density of states (16 atoms, 54 k-points, 432-point k-mesh for the density of states): 65 s on 16 vCPUs (AMD EPYC).", "Together these used 1.7 vCPU-hours."]}}